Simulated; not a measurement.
{"formula": "CoTi(PO4)2", "space_group": "P-1", "property": "orbital make-up of the electronic states", "method": {"name": "r²SCAN+U (U = 2.3 eV on Co and 1.4 eV on Ti), with Löwdin's projections of the states", "program": "our DFT code", "known_error": "In our tests on eleven compounds of Cr to Ni, VASP's U, which acts on other orbitals than our DFT code's, gave the d states 1 to 9 points more of the valence edge, in one made the lowest empty state another band's, and moved the d states' centre up by up to 0.4 eV and the anion's p down by up to 0.6 in the five where those were compared, while another choice of orbitals often changes a share by 10 to 60% of itself."}, "notes": ["Our DFT code projects the states on free atoms' orbitals, made orthogonal by Löwdin's method, and our own script averages over energy, so counts and shares are approximate.", "A shell's centre is the mean energy of the middle 80% of its filled states, over all its element's atoms, and its marks are the means around their 10% and 90% points. Its count includes its share of the bonds, so a formally empty shell has one too.", "What a shell has below the lowest energy that is counted, as in the 2s bands of N, O and F, is left out, so its count can be short.", "Energies are from the valence-band top, and states are counted down to −12 eV. A shell may have gaps between its marks, so its centre is a mean and needn't be a level. Weight in a distant band can pull a mark far out, and the centre too.", "The U lowers the filled states of the shell that it acts on and raises the empty ones, so these figures depend on its size.", "The shares of the highest filled and the lowest empty state are means over any states that are degenerate with them. Those within 0.3 eV can differ, since a flatter band nearby can outweigh that state.", "The rest of the states lies in shells that aren't named, such as most elements' outer s, or in no orbital, as between the atoms. Most metals' empty p shells aren't projected on, so their neighbours' counts and shares take in part of that weight.", "The remaining notes are on the crystal's structure and ground state.", "In our tests on oxides, the gap in r²SCAN with a U missed measured ones by 0.5 eV on average, and was about as often too wide as too narrow.", "r²SCAN+U can choose the wrong magnetic order, or give one to a crystal that really has none.", "With a U, an order of the d orbitals can distort a crystal far more than it really does."], "caution": "The crystal's structure or ground state is in some doubt; see the notes after the results.", "structure": {"cell": {"a": 4.857, "b": 5.846, "c": 9.832, "alpha": 90.08, "beta": 90.81, "gamma": 90.38}, "sites": [["Co", "2i", 0.0504, 0.2489, 0.2732], ["Ti", "2i", 0.4535, 0.2497, 0.7739], ["P", "2i", 0.1275, 0.7496, 0.4057], ["P", "2i", 0.4243, 0.7503, 0.9061], ["O", "2i", 0.1622, 0.7469, 0.5564], ["O", "2i", 0.1769, 0.2474, 0.6373], ["O", "2i", 0.2689, 0.2453, 0.1063], ["O", "2i", 0.2782, 0.5499, 0.3312], ["O", "2i", 0.2798, 0.9581, 0.8352], ["O", "2i", 0.2833, 0.9498, 0.3333], ["O", "2i", 0.2841, 0.5423, 0.8315], ["O", "2i", 0.3471, 0.7465, 0.0578]], "relaxed_in": "r²SCAN+U (U = 2.3 eV on Co and 1.4 eV on Ti)", "starting_structure": "a calculated one from the Materials Project"}, "values": {"filled_shells": {"Co 3d": {"electrons_per_atom": 7.1, "centre_eV": -2.27, "lower_mark_eV": -5.1, "upper_mark_eV": -0.1}, "Ti 3d": {"electrons_per_atom": 1.9, "centre_eV": -4.31, "lower_mark_eV": -7.5, "upper_mark_eV": -1.6}, "P 3p": {"electrons_per_atom": 1.0, "centre_eV": -5.85, "lower_mark_eV": -6.9, "upper_mark_eV": -2.9}, "O 2p": {"electrons_per_atom": 5.0, "centre_eV": -3.65, "lower_mark_eV": -7.0, "upper_mark_eV": -1.2}}, "shares_within_0.3_eV_of_the_valence_band_top_percent": {"Co 3d": 71, "O 2p": 26, "Ti 3d": 1, "P 3p": 1, "the rest": 1}, "shares_within_0.3_eV_of_the_conduction_band_bottom_percent": {"Ti 3d": 81, "O 2p": 13, "P 3p": 2, "Co 3d": 1, "the rest": 3}, "shares_of_the_highest_filled_state_percent": {"Co 3d": 65, "O 2p": 32, "Ti 3d": 1, "the rest": 2}, "shares_of_the_lowest_empty_state_percent": {"Ti 3d": 83, "O 2p": 11, "P 3p": 2, "the rest": 3}}, "ground_state": {"method": "r²SCAN+U", "program": "our DFT code", "energy_above_hull_meV_per_atom": 34, "magnetic_order": "antiferromagnetic"}, "notes_on_the_results": {"notes": ["The remaining notes are on the crystal's structure and ground state.", "The crystal's structure is within 0.1 Å of space group P2_1/m.", "The crystal's relaxation began in space group P2_1/m with 24 atoms in the primitive cell, and didn't keep that symmetry.", "The electrons with a U may settle in several states, and this is the lowest that a search found in this cell."]}, "run_times": {"this_property": ["Our DFT code, r²SCAN+U single point with density of states (48 atoms, 48 k-points, 384-point k-mesh for the density of states, spin-polarised): 4.6 min on 16 vCPUs (AMD EPYC)."]}}